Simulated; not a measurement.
{"material": "amorphous In₇₆Si₂₄ oxide", "nominal_atomic_percent": {"In": 29.01, "O": 61.83, "Si": 9.16}, "how_its_cells_were_made": "The learned potential PET-MAD-S 1.6 cooled 6 melts of about 99 atoms (starting temperature 3400 to 4100 K) at 75 to 90 K/ps, with its pressure corrected to DFT's, to 45% of their starting temperature, and then to 300 K in a few ps. VASP, in r²SCAN+rVV10 without spin, then relaxed each glass's atoms and volume at 0 K. Springs kept the hot anions from pairing. So fast a quench leaves more disorder than a real glass has, and the composition may really crystallise or unmix.", "cell": "Number 6 of 6. One cell's values scatter about the glass's.", "atoms_in_the_cell": {"In": 30, "O": 63, "Si": 9}, "structure": {"method": "A learned potential's quench, last relaxed in r²SCAN+rVV10 by our DFT code.", "cubic_cell_side_angstrom": 11.018, "positions_angstrom": {"In": [[10.97, 6.58, 9.44], [5.98, 4.18, 8.2], [9.66, 0.5, 9.23], [4.54, 9.88, 7.68], [6.26, 0.86, 10.47], [3.57, 7.15, 4.56], [6.89, 1.63, 6.98], [4.17, 1.73, 2.5], [7.27, 7.17, 9.06], [3.02, 0.56, 10.69], [1.88, 10.54, 3.9], [6.42, 7.28, 2.81], [4.39, 8.31, 10.62], [10.18, 2.62, 4.43], [0.81, 1.55, 1.57], [0.87, 1.01, 6.65], [1.38, 4.61, 6.18], [9.76, 8.67, 3.53], [1.34, 8.43, 6.27], [10.53, 5.72, 1.46], [0.99, 3.33, 9.45], [8.49, 3.69, 10.27], [9.54, 4.28, 7.5], [7.47, 3.72, 2.27], [4.96, 4.14, 4.72], [3.94, 6.69, 7.95], [8.91, 0.75, 1.5], [1.41, 8.81, 1.26], [6.49, 7.5, 5.94], [2.54, 5.85, 0.35]], "O": [[2.17, 2.29, 8.01], [7.45, 10.54, 0.63], [1.91, 9.7, 10.45], [6.35, 5.46, 1.67], [8.99, 5.7, 9.12], [0.09, 7.43, 0.41], [5.55, 10.85, 6.13], [6.15, 6.12, 7.54], [6.57, 0.26, 3.8], [9.56, 10.59, 7.35], [7.94, 6.91, 4.48], [2.37, 0.16, 1.8], [2.0, 10.43, 6.0], [4.01, 0.15, 3.93], [4.87, 2.07, 8.0], [0.74, 4.16, 4.26], [6.36, 4.03, 10.33], [2.63, 9.12, 8.03], [8.1, 8.18, 7.27], [8.88, 4.69, 1.01], [8.19, 8.31, 10.46], [5.95, 8.47, 1.07], [4.7, 1.44, 0.59], [7.49, 0.69, 8.83], [5.43, 8.36, 8.79], [2.82, 6.97, 9.64], [0.54, 4.95, 8.06], [5.44, 6.23, 4.42], [10.14, 6.54, 3.39], [7.86, 3.29, 8.16], [0.68, 4.98, 10.68], [10.4, 0.33, 0.17], [5.56, 6.42, 10.33], [3.26, 3.34, 5.97], [0.29, 9.69, 2.66], [8.03, 9.78, 5.36], [6.21, 3.48, 6.16], [3.18, 7.73, 1.27], [8.2, 8.37, 2.13], [4.49, 8.04, 6.37], [2.38, 2.83, 2.67], [8.35, 1.46, 5.35], [9.09, 10.84, 3.34], [2.32, 6.5, 6.35], [10.06, 2.62, 9.33], [1.82, 2.17, 10.9], [4.56, 10.59, 9.73], [5.68, 3.01, 3.16], [5.53, 8.88, 4.15], [3.84, 4.45, 8.24], [10.79, 2.86, 6.46], [8.68, 4.29, 3.94], [7.65, 2.22, 0.7], [1.46, 5.34, 2.1], [10.1, 2.34, 2.34], [0.62, 1.11, 4.52], [10.3, 8.66, 5.65], [4.08, 4.57, 0.62], [3.21, 5.07, 3.94], [0.27, 8.41, 8.46], [2.04, 8.38, 4.21], [0.77, 0.04, 8.6], [9.84, 5.58, 5.91]], "Si": [[1.98, 4.31, 3.22], [8.03, 0.14, 4.48], [5.54, 5.11, 0.26], [3.58, 2.96, 7.53], [9.07, 9.29, 6.58], [7.5, 8.92, 0.74], [5.35, 10.46, 4.52], [1.35, 9.56, 8.93], [9.15, 5.78, 4.47]]}}, "density": {"method": "The volume that VASP's r²SCAN+rVV10 gave after the learned potential's quench.", "known_error": "It was 4% from the measured density (root mean square) in 45 oxide glasses and dense films.", "g_per_cm3": 5.84}, "thermal_conductivity": {"method": "Calculated by the harmonic theory of Allen and Feldman, in r²SCAN+rVV10 without spin, by our plane-wave PAW DFT code. That relaxed the cell's atoms again at its volume, to 0.003 eV/Å, and found its force constants by perturbation theory, at 500 eV and Γ. They were interpolated to 4×4×4 wavevectors, with the long-ranged forces of the Born charges. A mode's diffusivity sums its couplings to the others by the heat flux, and we gave that sum's delta function a Gaussian's standard deviation of 1.1 meV, which is four spacings of the lower half of the modes. The modes have Bose–Einstein statistics, and the structure is frozen at every temperature. Anharmonicity, the long free paths of sound waves, any electrons' heat and a film's interfaces are left out.", "known_error": "It usually reads low, and it failed its check on films. For about 55 bulk oxide glasses at room temperature, it gave a median 0.8 of the measured value, and 0.65 to 1.1 for eight in ten. About a quarter of those were measured as diffusivities, which we multiplied by our own heat capacities. For 19 oxide and nitride films the median was 0.8 too, but that range was 0.5 to 1.6, and it predicted the changes between one laboratory's films no better than assuming none. In–Zn and In–Ga–Zn oxides read 0.45 to 0.75, and no oxide of Hf or Zr could be checked. Other temperatures are nearly unchecked, and the cold values can be much lower still, as Si₃N₄'s was at 100 K.", "at_300_k_w_per_m_k": 0.671, "along_x_y_and_z_at_300_k_w_per_m_k": [0.663, 0.653, 0.698], "by_temperature_w_per_m_k": {"100 K": 0.399, "150 K": 0.512, "200 K": 0.586, "250 K": 0.636, "300 K": 0.671, "400 K": 0.714, "500 K": 0.739, "600 K": 0.753}}, "dielectric_response": {"method": "Perturbation theory in r²SCAN+rVV10 by our DFT code, on a shifted 2×2×2 mesh, with the ions' part from the harmonic modes at Γ. One soft mode can dominate that part in a cell.", "known_error": "These weren't themselves checked against measurements. In 356 oxide cells both constants were a median 2% above those of a method in VASP, whose static constant erred by about 25% against measured oxides. That one was 1.6 to 1.8 times too high for five of nine films with much La or Zr, and only 0.4 to 0.6 of the four highest measured constants, those of Nb₂O₅, SrTa₂O₆, LaLuO₃ and a bismuth borate.", "electronic_dielectric_constant": 3.87, "static_dielectric_constant": 13.5, "mean_born_charges_e": {"In": 3.23, "O": -2.0, "Si": 3.25}}, "run_times": ["r²SCAN+rVV10 relaxation, perturbation theory with a field and Allen–Feldman sums in our DFT code (102 atoms): 568 s on 16 vCPUs (AMD EPYC)."]}